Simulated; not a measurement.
{"material": "amorphous Si₇₂Y₂₈ oxynitride with 42% N", "family": "silicate glasses and oxynitrides", "design": {"base": "Si", "second": "Y", "second_percent": 28, "third": null, "third_percent": 0, "fourth": null, "fourth_percent": 0, "nitrogen": 42}, "nominal_atomic_percent": {"N": 25.45, "O": 35.14, "Si": 28.38, "Y": 11.04}, "method": "One cell of this glass, which learned potentials quenched from the melt and DFT then relaxed. One cell's values scatter about the glass's. Springs kept the hot anions from pairing. So fast a quench leaves more disorder than a real glass has, and the composition may really crystallise or unmix. VASP then calculated the cells in r²SCAN+rVV10 at one k-point, without spin. A cell counts as relaxed if no force is over 0.15 eV/Å. A learned potential proposes how the ions follow a strain or a field, and directions in which it slides are pinned. That can leave one cell's modulus a fifth too high. The moduli are Voigt's averages, an upper bound. Neighbours are counted within 1.32 times the cation's usual distance to its three nearest anions, and their means are over the cations. The mean bond length averages each kind of bond's median. The formation energy is from the elements' crystals and molecules, whose runs had their own cutoff and k-meshes, with no correction. The electrons' responses are plain r²SCAN's. The spectrum is of independent electrons on a finer mesh, with the empty bands raised by HSE06's shift. Tauc's line is fitted where α is 30,000 to 200,000 per cm, and no gap is given where it ends well below the cells' lowest transitions. The index is at 633 nm, from ε∞ in a finite field, with that spectrum's dispersion.", "check_against_measurements": {"summary": "Against measurements on dense films and bulk glasses of oxides and oxynitrides, this method's mean error, and its root-mean-square error in a change, were: density 1% low and 5% (45 cases); Young's modulus 18% low and 21% (29 cases); index 1% high and 3% (34 cases); dielectric constant κ 3% low and 37% (76 cases); Tauc gap 13% low and 23% (31 cases, and 1 with no value). Over amorphous materials of all sorts, they were 1% high and 2% for 50 bond lengths, and 1% high and 13% for 53 coordination numbers. No formation energy or thermal conductivity was compared.", "properties": {"density": {"bar": "met", "least_change_taken_as_resolved": "12%"}, "Young's modulus": {"bar": "missed, with an error in a change of 21% (23% among films), against a bar of 11% and 64% for predicting no change", "least_change_taken_as_resolved": "26%"}, "refractive index": {"bar": "missed, with an error in a change of 4.1% among films, against a bar of 3.5% and 19% for predicting no change", "least_change_taken_as_resolved": "7%"}, "dielectric constant κ": {"bar": "missed, with an error in a change of 37% (45% among films), against a bar of 15% and 90% for predicting no change", "least_change_taken_as_resolved": "45%"}, "Tauc gap": {"bar": "missed, with an error in a change of 23%, against a bar of 9% and 39% for predicting no change", "least_change_taken_as_resolved": "26%"}, "mean bond length": {"bar": "missed, with an error in a change of 2.7% among films, against a bar of 2% and 22% for predicting no change", "least_change_taken_as_resolved": "4%"}, "mean coordination number": {"bar": "missed, with an error in a change of 13% (15% among films), against a bar of 10% and 69% for predicting no change", "least_change_taken_as_resolved": "17%"}}}, "atoms_in_the_cell": {"N": 25, "O": 35, "Si": 28, "Y": 11}, "density_g_per_cm3": 3.474, "youngs_modulus_gpa": 135.445, "mean_coordination": 4.692, "mean_bond_length_angstrom": 1.955, "formation_energy_ev_per_atom": -2.367, "static_dielectric_constant": 9.668, "refractive_index": 1.856, "tauc_gap_ev": 4.881, "bulk_modulus_gpa": 112.13, "shear_modulus_gpa": 52.147, "electronic_dielectric_constant": 3.358, "hse06_gap_between_levels_at_gamma_ev": 4.116, "failures": [], "structure_from_the_learned_potential": {"cubic_cell_side_angstrom": 10.865, "positions_angstrom": {"N": [[7.094, 5.781, 9.927], [8.654, 5.23, 2.738], [4.859, 4.193, 10.12], [2.334, 4.588, 3.612], [9.503, 4.237, 8.917], [8.583, 10.545, 3.536], [3.371, 10.86, 8.727], [1.525, 10.511, 10.763], [6.291, 1.26, 4.536], [8.253, 3.72, 6.455], [1.799, 8.546, 8.687], [0.141, 4.918, 0.379], [8.74, 0.825, 5.977], [8.16, 2.514, 3.554], [2.825, 3.407, 8.305], [3.223, 6.111, 7.449], [7.681, 6.237, 5.378], [3.679, 0.133, 3.723], [6.251, 4.312, 4.098], [6.151, 10.175, 8.093], [3.637, 7.024, 4.041], [5.397, 1.885, 8.687], [6.102, 8.562, 4.671], [4.589, 7.832, 9.116], [8.648, 1.608, 8.535]], "O": [[8.229, 7.64, 0.807], [1.723, 2.974, 1.075], [4.955, 8.862, 2.363], [10.504, 2.878, 6.925], [6.214, 7.539, 7.196], [9.697, 6.772, 9.829], [7.477, 8.337, 9.239], [5.723, 4.667, 6.589], [1.312, 2.35, 4.544], [3.288, 8.772, 6.79], [10.442, 3.066, 2.383], [0.498, 8.402, 0.449], [4.004, 10.827, 0.846], [10.328, 5.757, 6.838], [5.322, 2.354, 2.296], [3.465, 1.938, 10.475], [1.728, 4.353, 6.159], [0.967, 6.945, 3.36], [10.228, 9.662, 9.094], [10.084, 2.381, 10.771], [1.569, 10.653, 6.613], [2.432, 9.275, 2.253], [6.929, 10.632, 0.896], [2.792, 6.193, 1.476], [7.506, 3.129, 10.564], [9.378, 8.162, 3.131], [1.141, 5.41, 8.933], [6.338, 4.623, 1.478], [8.471, 8.556, 6.201], [4.301, 0.545, 6.416], [6.205, 6.77, 2.761], [3.962, 2.545, 4.894], [0.093, 9.209, 4.809], [10.398, 4.385, 4.479], [0.1, 10.248, 2.39]], "Si": [[6.485, 4.482, 10.753], [9.957, 9.65, 3.588], [8.867, 2.132, 6.947], [6.958, 5.33, 2.808], [2.416, 6.234, 3.042], [9.669, 4.367, 7.203], [7.082, 4.706, 5.67], [1.101, 3.962, 4.595], [2.154, 4.859, 7.727], [6.417, 2.655, 3.516], [0.681, 9.206, 9.802], [0.122, 3.293, 0.902], [3.893, 10.075, 2.309], [5.978, 8.585, 8.494], [8.923, 2.78, 9.672], [4.96, 0.457, 7.961], [4.187, 2.874, 9.219], [8.064, 7.11, 10.156], [9.299, 3.763, 3.295], [1.132, 9.665, 1.33], [3.013, 0.354, 10.371], [3.24, 7.671, 8.123], [4.672, 1.016, 4.901], [2.412, 9.86, 7.721], [10.491, 5.345, 9.687], [5.15, 7.721, 3.621], [8.048, 0.948, 4.457], [7.075, 7.782, 5.79]], "Y": [[2.233, 9.097, 4.724], [2.979, 2.383, 2.869], [5.42, 5.748, 8.42], [2.542, 4.766, 0.008], [10.097, 6.722, 1.61], [8.521, 10.202, 7.821], [4.038, 4.91, 5.242], [6.018, 1.391, 0.257], [7.331, 9.122, 2.289], [9.792, 6.989, 5.118], [1.758, 1.953, 6.664]]}}, "structure_relaxed_by_dft": {"cubic_cell_side_angstrom": 10.853, "positions_angstrom": {"N": [[7.098, 5.771, 9.896], [8.642, 5.219, 2.727], [4.855, 4.19, 10.114], [2.325, 4.594, 3.574], [9.505, 4.228, 8.899], [8.534, 10.522, 3.515], [3.369, 10.832, 8.73], [1.515, 10.502, 10.76], [6.273, 1.264, 4.522], [8.266, 3.715, 6.428], [1.784, 8.53, 8.682], [0.125, 4.924, 0.376], [8.714, 0.807, 5.963], [8.147, 2.51, 3.547], [2.845, 3.399, 8.256], [3.217, 6.103, 7.427], [7.688, 6.235, 5.392], [3.663, 0.131, 3.736], [6.244, 4.313, 4.091], [6.132, 10.154, 8.056], [3.639, 7.007, 4.045], [5.394, 1.874, 8.693], [6.091, 8.557, 4.699], [4.577, 7.812, 9.118], [8.637, 1.606, 8.519]], "O": [[8.246, 7.599, 0.808], [1.729, 2.988, 1.059], [4.952, 8.86, 2.379], [10.505, 2.85, 6.909], [6.218, 7.515, 7.215], [9.697, 6.783, 9.768], [7.465, 8.346, 9.253], [5.72, 4.654, 6.577], [1.32, 2.342, 4.504], [3.269, 8.753, 6.784], [10.439, 3.076, 2.38], [0.492, 8.382, 0.462], [3.993, 10.827, 0.862], [10.365, 5.735, 6.834], [5.305, 2.356, 2.285], [3.457, 1.94, 10.461], [1.732, 4.336, 6.131], [0.978, 6.977, 3.422], [10.209, 9.664, 9.096], [10.086, 2.375, 10.754], [1.551, 10.644, 6.615], [2.425, 9.265, 2.256], [6.903, 10.57, 0.852], [2.74, 6.256, 1.467], [7.511, 3.127, 10.56], [9.353, 8.145, 3.146], [1.151, 5.4, 8.925], [6.324, 4.631, 1.47], [8.466, 8.551, 6.22], [4.268, 0.578, 6.422], [6.212, 6.779, 2.769], [3.948, 2.547, 4.886], [0.064, 9.21, 4.826], [10.391, 4.385, 4.47], [0.088, 10.223, 2.403]], "Si": [[6.482, 4.479, 10.734], [9.919, 9.643, 3.598], [8.866, 2.116, 6.925], [6.95, 5.329, 2.802], [2.412, 6.25, 3.052], [9.681, 4.346, 7.184], [7.087, 4.702, 5.662], [1.106, 3.955, 4.567], [2.154, 4.849, 7.705], [6.407, 2.658, 3.504], [0.671, 9.189, 9.801], [0.125, 3.298, 0.895], [3.886, 10.064, 2.319], [5.962, 8.575, 8.503], [8.924, 2.776, 9.653], [4.948, 0.456, 7.958], [4.179, 2.873, 9.21], [8.071, 7.101, 10.131], [9.288, 3.76, 3.292], [1.122, 9.655, 1.337], [3.006, 0.358, 10.367], [3.228, 7.653, 8.122], [4.658, 1.015, 4.898], [2.399, 9.848, 7.719], [10.482, 5.347, 9.664], [5.147, 7.717, 3.643], [8.026, 0.942, 4.444], [7.069, 7.773, 5.808]], "Y": [[2.198, 9.06, 4.716], [2.988, 2.38, 2.83], [5.412, 5.734, 8.404], [2.545, 4.811, 0.017], [10.096, 6.711, 1.646], [8.506, 10.199, 7.828], [4.031, 4.885, 5.236], [6.026, 1.374, 0.241], [7.325, 9.076, 2.258], [9.799, 7.004, 5.159], [1.838, 1.942, 6.614]]}}, "run_times": ["melt and quench on the learned potential PET-MAD-S 1.6 (with VASP's single points, to correct its pressure), 6 runs (99 to 104 atoms): 6,205 to 6,941 s each on 4 vCPUs (AMD EPYC).", "r²SCAN+rVV10 relaxation in VASP, 6 runs (99 to 104 atoms): 302 to 977 s each on 16 vCPUs (AMD EPYC).", "r²SCAN response to a field in VASP, 4 runs (99 to 104 atoms): 652 to 1,578 s each on 16 vCPUs (AMD EPYC, Intel Xeon).", "r²SCAN+rVV10 force constants in VASP, 4 runs (99 to 104 atoms): 373 to 733 s each on 16 vCPUs (AMD EPYC).", "r²SCAN+rVV10 elastic constants in VASP, 6 runs (99 to 104 atoms): 564 to 1,020 s each on 16 vCPUs (AMD EPYC, Intel Xeon).", "HSE06 levels in VASP, 4 runs (99 to 104 atoms): 190 to 262 s each on 16 vCPUs (AMD EPYC).", "r²SCAN optical spectrum in VASP, 4 runs (99 to 104 atoms): 603 to 682 s each on 16 vCPUs (AMD EPYC, Intel Xeon)."]}